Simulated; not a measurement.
{"formula": "Mn2FeWO6", "space_group": "P1", "property": "lattice thermal conductivity", "of": {"temperature_K": 300}, "method": {"name": "the phonons' Boltzmann equation with three-phonon, four-phonon and isotope scattering but none by spins, and wave-like tunnelling between branches, on forces from r²SCAN+U", "program": "The DFT code, phono3py 4.13 and FourPhonon 1.3, with our own scripts for the force constants", "known_error": "In our test of r²SCAN near 300 K on 7 crystals with such strongly damped phonons, it was typically a factor of 1.4 from the measured value, and mostly too low. None of those was a metal or a magnet, or held hydrogen."}, "notes": ["Those differ slightly, which adds to the error of any difference between the runs, and can by itself fail a check.", "The crystal is taken as perfectly ordered, and any mixing of its elements on one kind of site, as in a solid solution, would usually lower the conductivity, and greatly if their masses differ widely.", "The conductivity is a mean over directions, for the perfect lattice as it is at 0 K, whether or not that survives to this temperature.", "The force constants were fitted to the forces in 142 randomly displaced supercells, with Born charges found by perturbation theory with PBEsol+U, on the crystal as relaxed in that, with a U of 3.5 eV on Fe, 3.9 eV on Mn and 6.2 eV on W.", "The forces are those of the antiferromagnetic state that was calculated, at 0 K. Heat that the spins carry is left out, and so is their scattering of phonons. That scattering would lower the lattice's part, above all where the spins are disordered. In our test at 300 K, MnF₂, MnO and MnTe, and NiO and Fe₂O₃ with a U, came out at 0.7 to 1.4 times their measured conductivities, but Cr₂O₃ at 3.4 times.", "The strongest bonds set the cubic forces' share, which says little of a loosely held atom.", "The carriers' medians are weighted by the heat that each mode carries, and that of the free path needn't be the product of the other two. These medians follow whichever modes still carry the heat, so more scattering can raise them.", "Branches are counted from the lowest at each wavevector.", "The phonons' mesh has 1,089 wavevectors, and a listed mode's share of the heat is that of all its equivalent wavevectors together. The modes nearest Γ also stand for the longer waves that the mesh misses, so their shares, and those of the lowest frequencies, depend on the mesh.", "Tunnelling between branches is in the conductivity, and is left out of the shares of the heat and of the medians.", "The grains' walls are taken to scatter every phonon. The values by axis within one grain have the bulk crystal's tunnelling.", "An element's sites are numbered in the order in which the structure lists them.", "The heat capacity and the diffusivity too are the vibrations' alone.", "Wavevectors q are in the reciprocal axes of the conventional cell.", "The values leave out spin–orbit coupling.", "The remaining notes are on the crystal's structure and ground state.", "In our tests on oxides, the gap in r²SCAN with a U missed measured ones by 0.5 eV on average, and was about as often too wide as too narrow.", "With spin–orbit coupling a gap in r²SCAN+U is usually too narrow, so it needn't be nearer the real one than the gap without.", "r²SCAN+U can choose the wrong magnetic order, or give one to a crystal that really has none.", "With a U, an order of the d orbitals can distort a crystal far more than it really does."], "caution": "Some of these results are doubtful; see the notes after them.", "values": {"conductivity_W_per_m_K": 3.2, "conductivity_by_axis_W_per_m_K": {"a": 3.4, "b": 3.2, "c": 3.2}, "principal_conductivities_W_per_m_K": [2.9, 3.1, 3.6], "isotopically_pure_conductivity_W_per_m_K": 3.2, "conductivity_in_100_nm_grains_W_per_m_K": 2.3, "conductivity_by_axis_within_one_100_nm_grain_W_per_m_K": {"a": 2.6, "b": 2.4, "c": 2.2}, "frequency_below_which_heat_is_carried_in_100_nm_grains_cm-1": {"50%": 64, "90%": 203}, "percent_of_heat_by_the_lowest_three_branches_in_100_nm_grains": 75, "lattice_thermal_diffusivity_mm2_per_s": 1.1, "isochoric_heat_capacity_MJ_per_m3_K": 2.91, "heat_carriers": {"median_free_path_nm": 29, "median_speed_km_per_s": 2.7, "median_lifetime_ps": 9.0, "percent_of_heat_capacity_that_carries_half_the_heat": 0.41}, "frequency_below_which_heat_is_carried_cm-1": {"50%": 48, "90%": 160}, "percent_of_heat_by_frequency_cm-1": {"0 to 50": 51, "50 to 100": 32, "100 to 150": 6, "150 to 200": 4, "200 to 250": 2, "250 to 300": 1, "over 300": 4}, "percent_of_heat_by_branch": {"1": 23, "2": 31, "3": 29, "4": 2, "5": 2, "6": 2, "7 to 30": 11}, "modes_that_carry_the_most_heat": [{"branch": 3, "at": "q = (0, 0, 1/9)", "equivalent_wavevectors": 2, "frequency_cm-1": 44, "speed_km_per_s": 5.4, "lifetime_ps": 36, "percent_of_heat": 4.8}, {"branch": 3, "at": "q = (1/11, −1/11, 0)", "equivalent_wavevectors": 2, "frequency_cm-1": 43, "speed_km_per_s": 6.0, "lifetime_ps": 23, "percent_of_heat": 3.4}, {"branch": 3, "at": "q = (1/11, 0, 0)", "equivalent_wavevectors": 2, "frequency_cm-1": 43, "speed_km_per_s": 6.0, "lifetime_ps": 21, "percent_of_heat": 3.2}, {"branch": 3, "at": "q = (0, 1/11, −1/9)", "equivalent_wavevectors": 2, "frequency_cm-1": 44, "speed_km_per_s": 5.7, "lifetime_ps": 17, "percent_of_heat": 2.5}, {"branch": 1, "at": "q = (0, 1/11, 0)", "equivalent_wavevectors": 2, "frequency_cm-1": 21, "speed_km_per_s": 2.8, "lifetime_ps": 59, "percent_of_heat": 2.0}, {"branch": 2, "at": "q = (1/11, 0, −1/9)", "equivalent_wavevectors": 2, "frequency_cm-1": 28, "speed_km_per_s": 2.9, "lifetime_ps": 54, "percent_of_heat": 1.9}, {"branch": 2, "at": "q = (0, 1/11, 0)", "equivalent_wavevectors": 2, "frequency_cm-1": 24, "speed_km_per_s": 3.2, "lifetime_ps": 40, "percent_of_heat": 1.7}, {"branch": 1, "at": "q = (1/11, −1/11, 1/9)", "equivalent_wavevectors": 2, "frequency_cm-1": 26, "speed_km_per_s": 3.0, "lifetime_ps": 46, "percent_of_heat": 1.7}], "heat_capacity_weighted_anharmonic_linewidth_percent_of_frequency": 4.1, "cubic_forces_at_classical_thermal_displacements_percent_of_harmonic": 18, "four_phonon_percent_of_heat_carrying_phonons_scattering": 8, "tunnelling_percent_of_conductivity": 14}, "structure": {"cell": {"a": 5.286, "b": 5.292, "c": 5.53, "alpha": 117.43, "beta": 91.47, "gamma": 119.3}, "sites": [["Mn", "1a", 0, 0, 0], ["Mn", "1a", 0.4925, 0.9879, 0.4834], ["Fe", "1a", 0.7721, 0.546, 0.3276], ["W", "1a", 0.2813, 0.5623, 0.8448], ["O", "1a", 0.0815, 0.7247, 0.1225], ["O", "1a", 0.1635, 0.7041, 0.6335], ["O", "1a", 0.399, 0.4705, 0.1296], ["O", "1a", 0.5326, 0.4598, 0.6458], ["O", "1a", 0.6447, 0.0334, 0.1155], ["O", "1a", 0.9291, 0.1088, 0.6478]], "relaxed_in": "r²SCAN+U (U = 1.7 eV on Mn, 2.5 eV on Fe and 3 eV on W)", "starting_structure": "a calculated one from the Materials Project"}, "ground_state": {"method": "r²SCAN+U", "program": "dft", "energy_above_hull_meV_per_atom": 33, "magnetic_order": "antiferromagnetic"}, "notes_on_the_results": {"notes": ["The direction of the lowest principal value lies 22° from the normal to a and c.", "The conductivity would be 8% higher without four-phonon scattering, and unchanged in the relaxation-time approximation.", "Our own correction for the longest sound waves, which phono3py's mesh samples poorly, gives 15% of the conductivity.", "Tunnelling isn't calculated again for the mean values without four-phonon scattering, with one isotope of each element and in grains, but is held at 0.46 W/(m K).", "By the fitted force constants, the lowest optical mode at Γ is 107 cm⁻¹, with 78% of its kinetic energy on Mn (74% on Mn1) and 16% on W; and the lowest mode of the waves that double the cell, at q = (0, 0, 1/2), is 71 cm⁻¹, with 56% of its kinetic energy on W, 26% on Mn (15% on Mn1 and 12% on Mn2) and 17% on O.", "At 300 K its phonons are strongly damped. Heat then also shifts their frequencies, which is left out, and can change the value by a third or more.", "A separate calculation of its harmonic spectrum, by frozen waves, found no imaginary mode at its own wavevectors.", "The remaining notes are on the crystal's structure and ground state.", "The crystal's relaxation began in space group R3 with 10 atoms in the primitive cell, and didn't keep that symmetry.", "The lowest calculated mixture of competing phases rests on the fitted energy of Fe, with which that metal's compounds are usually off by 0.1 eV for each of its atoms, and seldom by over 0.3. Alloys and other metal-rich compounds of Fe are left out in r²SCAN+U, and one of them might lower the mixture."]}, "run_times": {"this_property": ["Drawing of randomly displaced supercells: 5 s on 4 vCPUs (AMD EPYC).", "r²SCAN+U single point, 144 runs (spin-polarised): from 40 s (60 atoms, 2×2×2 k-mesh) to 9.3 min (100 atoms, 2×2×2 k-mesh) on 16 vCPUs, summing to 5.6 h.", "r²SCAN+U single point (80 atoms, 6 k-points, spin-polarised): 29 min on 16 vCPUs (AMD EPYC).", "r²SCAN+U single point (100 atoms, 2×2×2 k-mesh, spin-polarised): 31 min on 32 vCPUs (Intel Xeon).", "r²SCAN+U single point, with its SCF unconverged (100 atoms, 2×2×2 k-mesh, spin-polarised): 23 min on 16 vCPUs (AMD EPYC).", "PBEsol+U single point, 3 runs (20 atoms, spin-polarised): from 13 s (60 k-points) to 34 s (196 k-points) on 16 vCPUs (AMD EPYC), summing to 63 s.", "PBEsol+U single point, 2 runs (20 atoms, 24 k-points, spin-polarised, light settings): 12 to 19 s each on 4 vCPUs (AMD EPYC).", "PBEsol+U search for the lowest filling of the orbitals, 2 runs (20 atoms, 12 k-points, spin-polarised, light settings): 9 to 47 s each on 4 vCPUs (AMD EPYC).", "PBEsol+U relaxation (20 atoms, 60 k-points, spin-polarised, 6 steps): 26 s on 16 vCPUs (AMD EPYC).", "PBEsol+U single point with band energies, 2 runs (20 atoms, 196 k-points, spin-polarised): 36 s (bands at 37 k-points) and 52 s (bands at 134 k-points) on 16 vCPUs (AMD EPYC).", "PBEsol+U DFPT permittivity and Born charges with their ground state (20 atoms, 75 k-points, 144-point k-mesh for the field's response in a reduced basis, spin-polarised): 5.2 min on 16 vCPUs (AMD EPYC).", "phono3py and FourPhonon, phonon Boltzmann transport with three-phonon scattering and randomly sampled four-phonon processes, after a fit of force constants to given forces (10 atoms, 1,089 three-phonon q-points): 18 min on 16 vCPUs (Intel Xeon).", "Together these used 127 vCPU-hours."]}}